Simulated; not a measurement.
{"formula": "BiTi8O7", "space_group": "Cmmm", "property": "plasma frequency and Fermi velocity", "method": {"name": "r²SCAN", "program": "The DFT code and BoltzTraP2 26.3.1", "known_error": "In our tests on 28 metals, its plasma frequencies missed the measured ones by 13% in the median and were mostly too high, most of all in the magnets Fe and FeSn, at 1.7 and 2.6 times the measured."}, "notes": ["BoltzTraP2 interpolated the bands from 1230 irreducible k-points. The sums over the Fermi surface are at 300 K, without spin–orbit coupling. The plasma frequency is Drude's, unscreened. All electrons are taken to have one mean free path λ, which isn't calculated. Correlations that make electrons heavier are left out.", "These are the figures of the magnetic order that is given, and can change much with that order.", "The remaining notes are on the crystal's structure and ground state.", "Without a U, r²SCAN can turn an insulating oxide or halide with moments into a metal."], "caution": "Some of these results are doubtful; see the notes after them.", "values": {"plasma_frequency_eV": 2.41, "rms_fermi_velocity_1e5_m_per_s": 2.5, "resistivity_times_mean_free_path_1e-16_ohm_m2": 23.8, "lowest_plasma_frequency_eV": 1.43, "highest_plasma_frequency_eV": 2.97, "resistivity_times_mean_free_path_along_best_axis_1e-16_ohm_m2": 15.3, "resistivity_times_mean_free_path_along_worst_axis_1e-16_ohm_m2": 70.5, "spin_polarisation_of_current_percent": 8}, "structure": {"cell": {"a": 7.791, "b": 16.872, "c": 3.02}, "sites": [["Bi", "2a", 0, 0, 0], ["Ti", "4h", 0.328, 0, 0.5], ["Ti", "4j", 0, 0.2957, 0.5], ["Ti", "8p", 0.1841, 0.1713, 0], ["O", "2b", 0.5, 0, 0], ["O", "4j", 0, 0.1778, 0.5], ["O", "8q", 0.1777, 0.3795, 0.5]], "relaxed_in": "r²SCAN", "starting_structure": "a calculated one from the Materials Project"}, "ground_state": {"method": "r²SCAN", "program": "dft", "energy_above_hull_meV_per_atom": 29, "magnetic_order": "ferromagnetic", "kind_of_order_is_decided_in_this_method": false}, "notes_on_the_results": {"notes": ["The plasma frequency is 2.97 eV along c, 2.56 along a and 1.43 along b, with a root mean square of 2.41.", "The resistivity times λ is 15.3 × 10⁻¹⁶ Ω m² along c, 21.7 along a and 70.5 along b, with a harmonic mean of 23.8.", "The mean plasma frequency is 1.77 eV for the majority spin and 1.63 eV for the minority spin, which add in squares. In these sums the two spins have 0.29 and 0.15 states per eV and atom, with root-mean-square velocities of 2.28 and 2.87 × 10⁵ m/s. With one relaxation time, the current's spin polarisation is 8%, in favour of the majority spin.", "A check of the slopes at some points suggests that the interpolation makes the plasma frequency about 4% too low.", "The remaining notes are on the crystal's structure and ground state.", "The magnetic order is undecided, since the lowest states are too close to rank with confidence. DFT often gives a metal weak moments that the real one lacks, so this one's may not be real."]}, "run_times": {"this_property": ["r²SCAN single point with band energies, 8 runs (16 atoms, 576 k-points, spin-polarised): from 40 s (bands at 184 k-points) to 95 s (bands at 615 k-points) on 16 vCPUs (AMD EPYC), summing to 9.0 min.", "BoltzTraP2, band interpolation and Boltzmann transport, 4 runs (16 atoms, 15 bands): from 5 s (72 irreducible k-points) to 11 s (1,230 irreducible k-points) on 4 vCPUs (AMD EPYC), summing to 28 s.", "Together these used 2.4 vCPU-hours."]}}